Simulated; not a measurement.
{"formula": "Sb2Te2S", "space_group": "Pnma", "property": "surface energy and band edges", "of": {"face": "(1 1 0)", "termination": "Te, with Te at 0.89 Å, Sb at 0.99 Å and Sb at 1.56 Å beneath it as cut"}, "method": {"name": "r²SCAN+rVV10 on a slab, with HSE06 for the band edges that are marked so", "program": "dft", "known_error": "In our tests on ten faces, ionisation energies were on average 0.4 eV off in HSE06 and 0.8 in r²SCAN, and up to 1.1 and 1.7 too low (MgO), and seven faces' affinities 0.3 and 0.4 eV off on average, and up to 0.9 and 1.2; the surface energy is untested."}, "notes": ["The cut isn't flat, but goes round some atoms.", "The slab is bare and stoichiometric. A learned potential (PET-OMat) chose its cut and starting positions, from which r²SCAN+rVV10 relaxed it, with its middle held. A reconstruction may have been missed.", "The values leave out spin–orbit coupling.", "The remaining notes are on the crystal's structure and ground state.", "Without spin–orbit coupling, a narrow gap in r²SCAN+rVV10 of a compound of Sb, Te, Hg or Tl can be too wide as well as too narrow."], "caution": "Some of these results are doubtful; see the notes after them.", "structure": {"cell": {"a": 9.621, "b": 6.054, "c": 10.923}, "sites": [["Sb", "4c", 0.0629, 0.25, 0.2275], ["Sb", "4c", 0.174, 0.25, 0.5832], ["Te", "4c", 0.3692, 0.25, 0.0688], ["Te", "4c", 0.4574, 0.25, 0.6632], ["S", "4c", 0.2623, 0.25, 0.3717]], "relaxed_in": "r²SCAN+rVV10", "starting_structure": "a calculated one from the Alexandria database", "slab": {"atoms": 80, "thickness_A": 20.5, "surface_cell": {"a": 11.37, "b": 10.92, "gamma": 90.0}}}, "values": {"surface_energy_J_per_m2": 0.29, "ionisation_energy_eV": 5.02, "electron_affinity_eV": 4.74, "ionisation_energy_hse06_eV": 5.08, "electron_affinity_hse06_eV": 4.7, "gap_at_face_eV": 0.28, "tensile_surface_stress_averaged_over_directions_N_per_m": 0.3, "outer_atoms_move_out_from_slab_middle_A": {"Te": 0.07}}, "ground_state": {"method": "r²SCAN+rVV10", "program": "dft", "energy_above_hull_meV_per_atom": 69, "magnetic_order": "none"}, "notes_on_the_results": {"notes": ["The cut breaks 6.4 Sb–Te (3.06 to 3.11 Å) bonds per nm², besides 3.2 Sb–Te (3.42 to 3.47 Å) and 1.6 Sb–S (3.09 Å) contacts, for the two new faces together.", "Another cut of this face, which the learned potential puts about as low or lower, wasn't calculated to the end or failed a check.", "The remaining notes are on the crystal's structure and ground state.", "Another structure of this formula, one built by analogy with a form of Sb₂Te₂Se, in space group R-3m, whose strongest bonds, judged by their lengths, form layers, lies 67 meV per atom below the crystal.", "The ground state's band edges weren't searched for again with spin–orbit coupling, so its gap with that may be too wide."]}, "run_times": {"this_property": ["The learned potential PET-OMat, first guess at the structure, which DFT may not use (20 atoms): 12 s on 4 vCPUs (AMD EPYC).", "The learned potential PET-OMat, screening and relaxations of candidate slabs, 3 runs (at most 128 atoms): from 45 s (1 face) to 7.6 min (14 faces) on 16 vCPUs (AMD EPYC), summing to 9.3 min.", "r²SCAN+rVV10 relaxation in a fixed cell, 7 runs (cell with vacuum): from 31 s (40 atoms, 9 k-points, 6 steps) to 2.3 min (80 atoms, 6 k-points, 8 steps) on 16 vCPUs (AMD EPYC), summing to 9.3 min.", "r²SCAN+rVV10 single point, 13 runs: from 11 s (20 atoms, 54 k-points) to 75 s (80 atoms, 9 k-points, cell with vacuum) on 16 vCPUs (AMD EPYC), summing to 6.3 min.", "r²SCAN+rVV10 single point with band energies, 4 runs: from 8 s (20 atoms, 45 k-points, bands at 1 k-point) to 3.1 min (80 atoms, 9 k-points, bands at 12 k-points, cell with vacuum) on 16 vCPUs (AMD EPYC), summing to 5.5 min.", "HSE06 single point with band energies, 7 runs (20 atoms, 45 k-points): from 48 s (bands at 7 k-points) to 58 s (bands at 12 k-points) on 32 vCPUs (AMD EPYC), summing to 6.4 min.", "HSE06 single point, 3 runs (4 k-points, cell with vacuum): from 1.9 min (40 atoms) to 4.9 min (60 atoms) on 16 vCPUs (AMD EPYC), summing to 9.2 min.", "Together these used 14 vCPU-hours.", "These runs were for 4 cuts of its faces together."]}}